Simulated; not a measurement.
{"formula": "Ni2FeGe", "space_group": "P4/mmm", "property": "optical response and colour of a metal", "method": {"name": "r²SCAN", "program": "dft", "known_error": "In our tests on 21 metals, its reflectance near 633 nm missed the measured one by 4 percentage points in the median, but by 19 to 28 in copper, TiN and AuAl₂, and in an earlier test by 38 in VN."}, "notes": ["The spectrum is that of independent particles, without local fields or spin–orbit coupling. The free electrons' damping isn't calculated, but taken as 0.1 eV. The transitions between bands are smeared by 0.1 eV, and their lifetimes, which would smooth peaks and dips, are left out.", "A reflectance is a flat surface's at normal incidence, and the colour is that of its mirror reflection in daylight. They and ε are means over polarisations. The film is free-standing and has that mean ε, and the sunlight is AM1.5G. The sphere is far smaller than the wavelength, and a value for a range is a mean over photon energy.", "These are the figures of the magnetic order that is given, and can change much with that order. The plasma energy and colour can be far off if the moments are false.", "The lowest plasmon is taken as the first energy at which ε₁ rises through zero with an ε₂ under 2, or under 5 if that zero is sharp. The strongest peak of energy loss can lie far higher. Over 8 eV ε₁ often grazes zero, so the plasmon can be many eV wide, and another zero could have counted. Its energy hasn't been tested against measurement.", "The remaining notes are on the crystal's structure and ground state.", "r²SCAN puts the magnetic metals Cr, Fe and Co too low in energy beside many of their compounds, so one that has been made can seem unstable, most of all where that element is among its competing phases.", "r²SCAN can give a metal moments that are too large, or that the real one lacks, and can choose the wrong order."], "values": {"unscreened_plasma_energy_of_free_electrons_eV": 1.83, "least_unscreened_plasma_energy_over_polarisations_eV": 1.35, "polarisation_of_plasmon_and_onset": "across c", "lowest_plasmon_eV": 18.43, "interband_onset_eV": null, "reflectance_percent": {"450 nm": 60, "550 nm": 65, "633 nm": 66, "650 nm": 65}, "permittivity_at_633_nm": {"ε1": -7.0, "ε2": 37}, "interband_ε2": {"0.5 eV": 58, "0.75 eV": 54, "1 eV": 53, "1.25 eV": 45, "1.5 eV": 44, "2 eV": 36, "3 eV": 14, "5 eV": 8.7}, "plasmonic_quality_−ε1/ε2_at_633_nm": 0.19, "colour_CIELAB": {"L*": 85, "a*": -1, "b*": 4, "C*": 4}, "sunlight_absorbed_by_an_opaque_piece_percent": 36, "daylight_through_a_10_nm_film_percent": 15, "width_of_hyperbolic_range_eV": 0.0, "absorption_of_a_small_sphere_in_water_um2_per_um3": {"400 to 700 nm": 13, "700 to 1350 nm": 3.0}, "mean_interband_ε2_from_800_to_2500_nm": 50}, "structure": {"cell": {"a": 3.584, "c": 3.596}, "sites": [["Ni", "2e", 0, 0.5, 0.5], ["Fe", "1a", 0, 0, 0], ["Ge", "1c", 0.5, 0.5, 0]], "relaxed_in": "r²SCAN", "starting_structure": "a calculated one from the Alexandria database"}, "ground_state": {"method": "r²SCAN", "program": "dft", "energy_above_hull_meV_per_atom": 62, "magnetic_order": "antiferromagnetic"}, "notes_on_the_results": {"notes": ["The free electrons' plasma energy is 1.83 eV (2.0 across c and 1.4 along c). The plasmon is given for light polarised across c, where the crystal conducts best. That polarisation's ε₁ first rises through zero at 0.17 eV, but with an ε₂ of 136 that is too damped to count as a plasmon. The lowest zero that is sharp, or has little loss, is the plasmon at 18.43 eV.", "Up to 8 eV, the mean ε₂ of the transitions between bands has a local peak of 11 at 5.3 eV. For light polarised across c, the ε₂ of the transitions between bands is already over 1 at 0.3 eV, the lowest energy that is looked at, so no onset is given. A clear window, in which it stays under 1 just above the plasmon, is looked for only where the plasmon lies under 5 eV.", "At 633 nm, by axis, ε is −0.27 + 34i across c and −21 + 43i along c. Depending on the polarisation, it reflects 62% across c and 74% along c, a contrast of 12 points.", "Between 0.5 and 5 eV, a small sphere of it in water absorbs with its most prominent peak at 4.12 eV, where its cross-section for each volume is 51 μm² per μm³ and ε is −0.47 + 5.7i. The sphere's plasmon needs ε₁ near −3.5 and a small ε₂.", "From 1.69 eV to 1.94 eV, ε₁ is negative for one polarisation and positive for another, and that is the widest of several such stretches. But to count as hyperbolic it has to be larger in size than ε₂ in both, and no such range is 0.05 eV wide. Within that stretch it comes nearest at 1.73 eV, where ε is 3.4 + 35i across c and −6.3 + 65i along c."]}, "run_times": {"this_property": ["r²SCAN single point with independent-particle optics (8 atoms, 968 k-points, 484-point k-mesh for the optics, 128 bands, k·p interpolation between the k-points, spin-polarised): 3.0 min on 4 vCPUs (AMD EPYC)."]}}